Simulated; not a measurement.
{"formula": "Co21B6Sb2", "space_group": "Fm-3m", "property": "electric field gradients and quadrupole couplings", "method": {"name": "r²SCAN", "program": "dft", "known_error": "In our tests on 74 crystals, none a known magnet or with a U, 83 quadrupole couplings lay typically 10% from the measured ones, but small ones can be far off, and in four salts with nearly degenerate d orbitals Fe's Mössbauer splittings were mostly 1.6 to 3 times too large."}, "notes": ["The gradients are for atoms at rest. Vzz is the tensor's principal value of largest size. A coupling is the size of eQVzz/h, for the isotope's tabulated quadrupole moment Q (Stone, IAEA, INDC(NDS)-0833, 2021). A site's number counts its element's sites in the structure's order.", "Spin–orbit coupling is left out, which can move the gradients at and beside Sb. In our tests it moved some heavy elements' by next to nothing, and Bi's in Bi₂Se₃ by over half.", "The gradients are those of the magnetic state, whose order, uneven filling of the orbitals or slight distortion can give a site a gradient or an asymmetry that the structure's symmetry forbids. Where it makes a site's atoms differ, the largest is given. An NQR line leaves out the hyperfine field of that order, which would split it.", "The remaining notes are on the crystal's structure and ground state.", "r²SCAN puts the magnetic metals Cr, Fe and Co too low in energy beside many of their compounds, so one that has been made can seem unstable, most of all where that element is among its competing phases.", "r²SCAN can give a metal moments that are too large, or that the real one lacks, and can choose the wrong order."], "caution": "Some of these results are doubtful; see the notes after them.", "values": {"sites": {"Co1": {"Vzz_1e21_V_per_m2": 0.0}, "Co2": {"Vzz_1e21_V_per_m2": 1.1, "asymmetry": 0.0, "isotope": "59Co", "quadrupole_coupling_size_MHz": 11.2, "highest_NQR_line_MHz": 2.4}, "Co3": {"Vzz_1e21_V_per_m2": -5.61, "asymmetry": 0.98, "isotope": "59Co", "quadrupole_coupling_size_MHz": 57.0, "highest_NQR_line_MHz": 11.0}, "B": {"Vzz_1e21_V_per_m2": 0.39, "asymmetry": 0.0, "Vzz_axis": "along ⟨100⟩", "isotope": "11B", "quadrupole_coupling_size_MHz": 0.385, "highest_NQR_line_MHz": 0.193}, "Sb": {"Vzz_1e21_V_per_m2": 0.0}}}, "structure": {"cell": {"a": 10.501}, "sites": [["Co", "4a", 0, 0, 0], ["Co", "32f", 0.3837, 0.3837, 0.3837], ["Co", "48h", 0, 0.1695, 0.1695], ["B", "24e", 0.2771, 0, 0], ["Sb", "8c", 0.25, 0.25, 0.25]], "relaxed_in": "r²SCAN", "starting_structure": "a measured one from the Crystallography Open Database"}, "ground_state": {"method": "r²SCAN", "program": "dft", "energy_above_hull_meV_per_atom": 49, "magnetic_order": "ferromagnetic"}, "notes_on_the_results": {"notes": ["Among the atoms of B, Vzz lies along 3 different directions.", "By Löwdin's projections, B's p orbital along the axis of Vzz holds 0.96 electrons, and the two across it 1.01 each on average. These counts move charge from anions to cations, so they compare only between sites with like neighbours, and to about 0.03 electron. In our tests an imbalance of under 0.2 electron followed the gradient poorly.", "At Co2 and Co3, a coarser mesh of k-points may change the gradient by up to a quarter, or by 0.04 × 10²¹ V/m² where it is small.", "Where the asymmetry is near 1, Vzz's sign and axis say little."]}, "run_times": {"this_property": ["r²SCAN single point with electric field gradients, 2 runs (29 atoms, spin-polarised): 53 s (6×6×6 k-mesh) and 56 s (7×7×7 k-mesh) on 16 vCPUs (AMD EPYC).", "r²SCAN single point (29 atoms, 7×7×7 k-mesh, spin-polarised): 60 s on 16 vCPUs (AMD EPYC).", "Together these used 45 vCPU-minutes."]}}